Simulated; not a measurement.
{"series": "Permittivity and gap: rock-salt MgO with 2 M for Mg and 2 Li for Mg in 16 formula units, in the lowest arrangement found, stress-free", "what_changes": "M", "about": "These values are gathered from the members' own records, and the series may have further members that aren't given here. A pair of members is compared in the methods that have both. The methods disagree on it if two put it in opposite orders, each by more than any stated margin, and it's otherwise too close to tell if one is within that margin. Signs are counted likewise. A percentage is null where the mean size is within the margin. Agreement between methods doesn't show that they're right.", "quantities": [{"quantity": "1000 over the mean static permittivity", "methods_and_checks": ["DFT in VASP at 0 K, in small ordered cells, from structures that the learned potential PET-MAD proposed. Each functional has its own relaxations. Of the checks against measurements that bear on such cells, r²SCAN+rVV10 passed 2 and missed 1, as the members' records say. It missed the check of changes with doping and alloying. A doped cell is one arrangement in one shape of cell, either of which can decide the sign of a change. Measured films of about Mg₁₃Be₃O₁₆ have a permittivity of 18 (Lee and others), nearly twice MgO's, which this method misses: r²SCAN+rVV10 gives about 9.6, against MgO's 9.5."], "members": [{"member": "Al", "r²SCAN+rVV10": 80.0, "PBEsol": 74.3, "LDA": 83.2}, {"member": "Ga", "r²SCAN+rVV10": 86.5, "PBEsol": 78.9, "LDA": 85.0}, {"member": "Sc", "note": "As the cell repeats, its added Sc and Li atoms form endless rows of sites under 4 Å apart.", "r²SCAN+rVV10": 85.1, "PBEsol": 79.3, "LDA": 84.8}], "agreement": {"margin": 0.7, "all methods": {"on_each_member's_sign": {"agree": 3, "disagree": 0}, "on_each_pair's_order": {"agree": 2, "disagree": 0, "too_close_to_tell": 1}}, "PBEsol against r²SCAN+rVV10": {"on_each_member's_sign": {"agree": 3, "disagree": 0}, "on_each_pair's_order": {"agree": 2, "disagree": 0, "too_close_to_tell": 1}, "mean_difference": -6.37, "mean_absolute_difference_as_percent_of_the_mean_size": 7.6, "mean_absolute_difference_in_changes_between_members_as_percent_of_their_mean_size": 29.2}, "LDA against r²SCAN+rVV10": {"on_each_member's_sign": {"agree": 3, "disagree": 0}, "on_each_pair's_order": {"agree": 2, "disagree": 0, "too_close_to_tell": 1}, "mean_difference": 0.467, "mean_absolute_difference_as_percent_of_the_mean_size": 2.0, "mean_absolute_difference_in_changes_between_members_as_percent_of_their_mean_size": 72.3}}}, {"quantity": "the permittivity between fields of ±1 MV/cm along the most polarisable axis", "methods_and_checks": ["DFT in VASP at 0 K, in small ordered cells, from structures that the learned potential PET-MAD proposed. Each functional has its own relaxations. For such cells it has no check against measurements. A doped cell is one arrangement in one shape of cell, either of which can decide the sign of a change."], "members": [{"member": "Al", "r²SCAN+rVV10": 15.8, "PBEsol": 17.1, "LDA": 14.0}, {"member": "Ga", "r²SCAN+rVV10": 12.8, "PBEsol": 14.3, "LDA": 12.9}, {"member": "Sc", "note": "As the cell repeats, its added Sc and Li atoms form endless rows of sites under 4 Å apart.", "r²SCAN+rVV10": 12.0, "PBEsol": 12.9, "LDA": 12.1}], "agreement": {"margin": 0.4, "all methods": {"on_each_member's_sign": {"agree": 3, "disagree": 0}, "on_each_pair's_order": {"agree": 3, "disagree": 0}}, "PBEsol against r²SCAN+rVV10": {"on_each_member's_sign": {"agree": 3, "disagree": 0}, "on_each_pair's_order": {"agree": 3, "disagree": 0}, "mean_difference": 1.23, "mean_absolute_difference_as_percent_of_the_mean_size": 9.1, "mean_absolute_difference_in_changes_between_members_as_percent_of_their_mean_size": 15.8}, "LDA against r²SCAN+rVV10": {"on_each_member's_sign": {"agree": 3, "disagree": 0}, "on_each_pair's_order": {"agree": 3, "disagree": 0}, "mean_difference": -0.533, "mean_absolute_difference_as_percent_of_the_mean_size": 4.9, "mean_absolute_difference_in_changes_between_members_as_percent_of_their_mean_size": 50.0}}}, {"quantity": "the gap, in eV", "methods_and_checks": ["DFT in VASP at 0 K, in small ordered cells, from structures that the learned potential PET-MAD proposed. Each functional has its own relaxations, but for the hybrids and any G₀W₀, which are on the r²SCAN+rVV10 structures. Of the checks against measurements that bear on such cells, HSE06 passed 1 and missed none, as the members' records say. A doped cell is one arrangement in one shape of cell, either of which can decide the sign of a change."], "members": [{"member": "Al", "r²SCAN+rVV10": 6.05, "PBEsol": 4.95, "LDA": 5.35, "HSE06": 6.99, "dielectric-dependent hybrid": 8.44}, {"member": "Ga", "r²SCAN+rVV10": 4.86, "PBEsol": 3.94, "LDA": 4.27, "HSE06": 5.9, "dielectric-dependent hybrid": 7.16}, {"member": "Sc", "note": "As the cell repeats, its added Sc and Li atoms form endless rows of sites under 4 Å apart.", "r²SCAN+rVV10": 5.09, "PBEsol": 4.54, "LDA": 4.53, "HSE06": 6.44, "dielectric-dependent hybrid": 7.64}], "agreement": {"margin": 0.02, "all methods": {"on_each_member's_sign": {"agree": 3, "disagree": 0}, "on_each_pair's_order": {"agree": 3, "disagree": 0}}, "PBEsol against r²SCAN+rVV10": {"on_each_member's_sign": {"agree": 3, "disagree": 0}, "on_each_pair's_order": {"agree": 3, "disagree": 0}, "mean_difference": -0.857, "mean_absolute_difference_as_percent_of_the_mean_size": 16.1, "mean_absolute_difference_in_changes_between_members_as_percent_of_their_mean_size": 46.2}, "LDA against r²SCAN+rVV10": {"on_each_member's_sign": {"agree": 3, "disagree": 0}, "on_each_pair's_order": {"agree": 3, "disagree": 0}, "mean_difference": -0.617, "mean_absolute_difference_as_percent_of_the_mean_size": 11.6, "mean_absolute_difference_in_changes_between_members_as_percent_of_their_mean_size": 11.8}, "HSE06 against r²SCAN+rVV10": {"on_each_member's_sign": {"agree": 3, "disagree": 0}, "on_each_pair's_order": {"agree": 3, "disagree": 0}, "mean_difference": 1.11, "mean_absolute_difference_as_percent_of_the_mean_size": 20.8, "mean_absolute_difference_in_changes_between_members_as_percent_of_their_mean_size": 34.5}, "dielectric-dependent hybrid against r²SCAN+rVV10": {"on_each_member's_sign": {"agree": 3, "disagree": 0}, "on_each_pair's_order": {"agree": 3, "disagree": 0}, "mean_difference": 2.41, "mean_absolute_difference_as_percent_of_the_mean_size": 45.2, "mean_absolute_difference_in_changes_between_members_as_percent_of_their_mean_size": 21.0}}}]}